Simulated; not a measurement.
{"formula": "Gd2Ge2O7", "space_group": "P1", "property": "spontaneous polarisation and its reversal", "method": {"name": "r²SCAN, by the Berry phase along a path from a relaxed non-polar structure, at 0 K", "program": "The DFT code, with our own scripts for that structure, the path, the branch and the barrier", "known_error": "In our tests on 22 ferroelectric phases, the polarisation at 0 K was typically 28% from the one measured at finite temperature and usually too high, by half or more in all five with barriers under 5 meV per atom. At worst it was 6.6 times the measured one in SrBi₂Ta₂O₉ and 3.5 times in Sn₂P₂S₆, or 1.9 and 2.3 times other published values, which we took up only after seeing those misses. No measurement tests the barrier or the field."}, "notes": ["The polarisation is the change from the reference, a non-polar structure halfway to the reversed crystal, on the one branch that the Berry phase follows over 7 points of a path from there to the crystal, which are interpolated and not relaxed. It is the charge that this route carries, and one that moves other atoms, or turns whole molecules, can give another size or the opposite sign.", "The components add as vectors along the cell's oblique axes, and so aren't projections.", "The reference was relaxed with its symmetry held, and is given with its own axes, origin and order of sites.", "The ideal field comes from the path's steepest slope of the energy against the polarisation, with the whole crystal turning over at once. Real crystals switch at far lower fields, by moving the walls between domains, if they don't break down first.", "Of six far references that were found, DFT was given only the two that a learned potential, PET-OMat, chose after relaxing each itself. No value here is the potential's.", "References were sought only in the crystal's primitive cell. An antipolar order that needs a larger cell wasn't tried, and could lie far lower, even below the crystal.", "The remaining notes are on the crystal's structure and ground state.", "A crystal with this formula and space group has been made, but this one began from another, predicted structure, and needn't have the same arrangement of atoms.", "The gap in r²SCAN is typically 20 to 30% too narrow, by our tests.", "r²SCAN can choose the wrong magnetic order, or give one to a crystal that really has none."], "caution": "Some of these results are doubtful; see the notes after them.", "values": {"spontaneous_polarisation_μC_per_cm2": 19.8, "switching_barrier_upper_bound_meV_per_atom": 20.0, "polar_well_depth_upper_bound_meV_per_atom": -6.3, "ideal_switching_field_upper_bound_MV_per_cm": 47.1, "its_components_along_the_axes_μC_per_cm2": {"a": 16.6, "b": -12.0, "c": 1.6}, "quanta_between_branches_μC_per_cm2": {"a": 37.6, "b": 38.2, "c": 38.5}, "shifts_along_the_polarisation_Å": {"Gd1": 0.27, "Gd2": 0.02, "Gd3": -0.12, "Gd4": -0.07, "Ge1": -0.33, "Ge2": 0.67, "Ge3": 0.35, "Ge4": 0.02, "O1": -0.16, "O2": -0.23, "O3": -0.31, "O4": 0.35, "O5": -0.01, "O6": -0.15, "O7": 0.24, "O8": -0.11, "O9": 0.49, "O10": 0.19, "O11": 0.0, "O12": -0.31, "O13": 0.16, "O14": -0.14}, "reference_band_gap_eV": 4.39, "reference_energy_above_the_crystal_meV_per_atom": -6.3, "reference_structure": {"space_group": "P-1", "cell": {"a": 6.663, "b": 6.858, "c": 6.905, "alpha": 86.67, "beta": 63.89, "gamma": 84.73}, "sites": [["Gd", "2i", 0.2186, 0.4248, 0.2286], ["Gd", "2i", 0.2517, 0.8519, 0.8351], ["Ge", "2i", 0.2281, 0.9294, 0.3557], ["Ge", "2i", 0.3072, 0.3396, 0.7215], ["O", "2i", 0.0378, 0.9022, 0.6359], ["O", "2i", 0.1406, 0.1919, 0.9416], ["O", "2i", 0.1592, 0.4573, 0.5871], ["O", "2i", 0.2435, 0.7596, 0.1733], ["O", "2i", 0.3773, 0.5205, 0.8493], ["O", "2i", 0.3886, 0.1299, 0.2398], ["O", "2i", 0.4542, 0.8062, 0.4435]]}}, "structure": {"cell": {"a": 6.749, "b": 6.846, "c": 6.899, "alpha": 64.54, "beta": 86.8, "gamma": 87.49}, "sites": [["Gd", "1a", 0, 0, 0], ["Gd", "1a", 0.0619, 0.5107, 0.4908], ["Gd", "1a", 0.3028, 0.9784, 0.4982], ["Gd", "1a", 0.5803, 0.4293, 0.8476], ["Ge", "1a", 0.1137, 0.4714, 0.9784], ["Ge", "1a", 0.4708, 0.8707, 0.0381], ["Ge", "1a", 0.5661, 0.4263, 0.353], ["Ge", "1a", 0.8062, 0.9903, 0.5044], ["O", "1a", 0.0229, 0.6132, 0.1231], ["O", "1a", 0.2539, 0.6055, 0.7328], ["O", "1a", 0.2586, 0.2361, 0.1087], ["O", "1a", 0.2902, 0.9591, 0.8509], ["O", "1a", 0.3412, 0.3245, 0.4805], ["O", "1a", 0.3596, 0.7835, 0.2957], ["O", "1a", 0.5656, 0.6052, 0.0761], ["O", "1a", 0.62, 0.8194, 0.6553], ["O", "1a", 0.6606, 0.054, 0.9663], ["O", "1a", 0.6686, 0.2043, 0.3033], ["O", "1a", 0.7151, 0.4824, 0.5148], ["O", "1a", 0.9253, 0.3816, 0.8667], ["O", "1a", 0.9734, 0.8768, 0.373], ["O", "1a", 0.978, 0.0956, 0.6153]], "relaxed_in": "r²SCAN", "starting_structure": "a calculated one from the Open Quantum Materials Database"}, "ground_state": {"method": "r²SCAN", "program": "dft", "energy_above_hull_meV_per_atom": 15, "magnetic_order": "ferrimagnetic", "kind_of_order_is_decided_in_this_method": false}, "notes_on_the_results": {"notes": ["Those differ slightly, which adds to the error of any difference between the runs, and can by itself fail a check.", "The shifts of the crystal's sites run from the reference to the crystal, and are measured from the mean of the O atoms. The largest shift in any direction is 1.02 Å, of Gd.", "Barrier to reversal: at most 20.0 meV per atom, which is the rise out of the reference, since that lies lower. The crystal needs only 13.7 meV per atom, or less, to fall into it, over a hump at 40% of the way. The points between the two are interpolated and not relaxed, and another route could be easier.", "The path has a gap at every point that was calculated.", "The search went on to far references, which take a large shear, or a shift of over 1.2 Å for some atom or 0.56 Å as a root mean square. Their paths' values are printed only for comparison, since a real crystal may well not switch by so long a route.", "A far one, in space group P-1, lies 200 meV per atom above the crystal. Its unrelaxed path's barrier is 496 meV per atom, and it carries 60.7 μC/cm².", "A far one, in space group P-1, lies 13.9 meV per atom above the crystal. Its unrelaxed path's barrier is 1295 meV per atom, and it carries 101 μC/cm².", "The reference lies below the crystal, so the crystal is at best metastable.", "The remaining notes are on the crystal's structure and ground state.", "The crystal lies 15 meV per atom above another structure of this formula, one from OQMD in space group P4_12_12.", "The magnetic order is undecided, since the lowest states are too close to rank with confidence. Its opposed Gd moments are equal, as in an antiferromagnet, and it counts as ferrimagnetic only because no symmetry relates their sites."]}, "run_times": {"this_property": ["r²SCAN relaxation, 5 runs (22 atoms, 36 k-points, spin-polarised): from 27 s (2 steps) to 1.7 min (14 steps) on 16 vCPUs (Intel Xeon), summing to 5.6 min.", "r²SCAN single point, 3 runs (22 atoms, spin-polarised): from 47 s (150 k-points) to 1.9 min (168 k-points) on 16 vCPUs (Intel Xeon), summing to 3.6 min.", "r²SCAN single point with band energies, 6 runs (22 atoms, spin-polarised): from 53 s (150 k-points, bands at 37 k-points) to 2.6 min (168 k-points, bands at 124 k-points) on 16 vCPUs, summing to 10 min.", "r²SCAN single point with Berry-phase polarisation, 39 runs (22 atoms, 4×4×4 k-mesh, spin-polarised): 16 to 67 s each on 16 vCPUs, summing to 26 min.", "The learned potential PET-OMat, screening of polarisation-switching paths (22 atoms, 6 paths): 34 s on 4 vCPUs (Intel Xeon).", "r²SCAN single point with Berry-phase polarisation, 6 runs (22 atoms, 4×4×4 k-mesh, spin-polarised): 2.6 to 4.6 min each on 16 vCPUs (Intel Xeon), summing to 21 min.", "Together these used 18 vCPU-hours."]}}